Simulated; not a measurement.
{"formula": "Li4CaN2", "space_group": "I4_1/amd", "property": "effective masses", "method": {"name": "r²SCAN without spin–orbit coupling or phonons, as the bare bands' conductivity masses, averaged over each edge's carriers at 300 K", "program": "The DFT code and BoltzTraP2 26.3.1", "known_error": "We have no test on bands as narrow as its holes', whose masses depend strongly on the functional, and whose real carriers often hop as small polarons, while in our tests the electrons' masses of 12 semiconductors were 8% off HSE06's."}, "notes": ["A carrier's mass is the harmonic mean over directions.", "The distance to the next band is the least at one k-point, among the states within 0.1 eV of the edge.", "Values are capped at 50 mₑ. A heavier mass is only rough, and the interpolation's noise can make it far too light.", "Coordinates of k are in the reciprocal axes of the conventional cell.", "The remaining notes are on the crystal's structure and ground state.", "The gap in r²SCAN is typically 20 to 30% too narrow, by our tests."], "values": {"electron_mass_mₑ": 0.34, "electron_masses_by_direction_mₑ": {"in the ab plane": 0.36, "along c": 0.3}, "electron_density_of_states_mass_mₑ": 0.33, "effective_density_of_conduction_states_at_300_K_per_cm3": 4.8e+18, "conduction_bottom_at": "Γ", "distance_to_the_next_conduction_band_eV": 1.23, "hole_mass_mₑ": 3.4, "hole_masses_by_direction_mₑ": {"in the ab plane": 2.3, "along c": "over 50"}, "hole_density_of_states_mass_mₑ": 6.5, "effective_density_of_valence_states_at_300_K_per_cm3": 4.2e+20, "valence_top_at": "zone-boundary point k = (0.5, 0, 0.5)", "distance_to_the_next_valence_band_eV": 0.09}, "structure": {"origin_choice": 2, "cell": {"a": 3.746, "c": 25.431}, "sites": [["Li", "8e", 0, 0.25, 0.3089], ["Li", "8e", 0, 0.25, 0.7713], ["Ca", "4a", 0, 0.75, 0.125], ["N", "8e", 0, 0.25, 0.0605]], "relaxed_in": "r²SCAN", "starting_structure": "a calculated one, made by putting other elements into a structure from the Materials Project or the Crystallography Open Database and relaxing it with the learned potential PET-OMat"}, "ground_state": {"method": "r²SCAN", "program": "dft", "energy_above_hull_meV_per_atom": 0, "magnetic_order": "none"}, "notes_on_the_results": {"notes": ["Holes, whose edge lies at the zone-boundary point k = (0.5, 0, 0.5): 2.26 mₑ in the ab plane and over 190 along c, with a harmonic mean of 3.37. Their density-of-states mass, with all bands and valleys, is 6.52 mₑ. At the edge's own wavevector, the next band lies 0.20 eV lower. Among the states within 0.1 eV of the edge, that vertical distance falls to about 0.09 eV."]}, "run_times": {"this_property": ["r²SCAN single point with band energies, 3 runs (14 atoms, 49 k-points): from 5 s (bands at 1 k-point) to 15 s (bands at 40 k-points) on 4 vCPUs (AMD EPYC), summing to 29 s.", "r²SCAN single point with band energies, 4 runs (14 atoms, 49 k-points): from 8 s to 25 s (both of those: bands at 320 k-points) on 16 vCPUs, summing to 54 s.", "BoltzTraP2, band interpolation and Boltzmann transport (14 atoms, 8 bands, 413 irreducible k-points): 13 s on 4 vCPUs (AMD EPYC).", "Together these used 17 vCPU-minutes."]}}